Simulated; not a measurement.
{"material": "amorphous SiO₂/largely crystalline HfO₂ with an oxide layer of 75% Be and 25% Y", "family": "dipole layers between amorphous silica and largely crystalline hafnia", "design": {"dopant": "Be", "codopant": "Y", "share": 25}, "added_cations_1e14_per_cm2": {"Be": 5.44, "Y": 1.81}, "method": "Learned potentials made this structure. NEP89 quenched the two films, and PET-MAD relaxed them, and then, with every mass set to 25 u, melted the middle of the stack at 5000 K, held it at 3200 K for 4.5 ps, cooled it to 1400 K in 9 ps and then to 100 K, and relaxed it. r²SCAN at 500 eV (PAW, Γ point, dipole correction) then relaxed it for up to 12 steps, towards 0.12 eV/Å. Atoms tagged 0 stayed where the potentials put them, and those tagged 2 moved as one body. The undoped stacks' and crystalline oxides' values were calculated beforehand in the DFT code, with the same PAW files. A threshold shift is the vacuum step of a blank, which is the same stack with a layer of HfO₂, less this stack's.", "check_against_measurements": "This method missed its check: for six elements, differences between mean shifts were 0.32 V off, where 0.25 was allowed and predicting no change gives 0.44. That supports a large change's direction, and not its size. The other quantities are unchecked. No measured shift was compared for Be. Measured with Y alone, in other stacks: −0.14 V for 0.1 nm of its oxide, and −0.22 V for 0.7 nm (Zheng et al., IEEE Transactions on Electron Devices, 2022).", "limits": "There is no silicon channel, gate metal or fixed charge, and the layer was put at the interface by hand. The potentials have no explicit long-range electrostatics. PET-MAD's energies favour large dipoles more than r²SCAN's do, so it probably exaggerates differences between layers. The slab's free faces can set its gap. The melt's height is fixed by an assumed volume for each oxide, which the added thickness mostly repeats.", "note": "This is one small glass. Its step scatters from glass to glass by 0.6 to 1.2 V, depending on the layer, so only the mean of many is a prediction. A state's shares are as the DFT code divides it among the atoms, and another division would give other shares.", "zero_of_the_shifts": "The blank only adds HfO₂ to HfO₂, which should shift nothing, yet its vacuum step lies 0.26 ± 0.05 V from that of the stack with no layer, for an unknown cause. So the zero of these shifts is unsure by about that much, and those from the blank were mostly more negative than the measured ones. This layer's mean shift is negative from the blank and positive from the stack with no layer, so the calculation doesn't show which way it moves a threshold.", "threshold_shift_of_all_cells_V": {"mean": -0.084, "standard_error": 0.073, "cells": 128, "mean_from_the_stack_with_no_layer": 0.18}, "r2SCAN": {"vacuum_step_hafnia_less_silica_eV": -0.837, "slab_gap_eV": 4.328, "highest_filled_state_shares": {"O": 0.95, "Si": 0.0, "Hf": 0.05, "Be": 0.0, "Y": 0.0}, "lowest_empty_state_shares": {"O": 0.45, "Si": 0.02, "Hf": 0.44, "Be": 0.02, "Y": 0.07}, "threshold_shift_V": -0.688, "largest_force_left_eV_per_angstrom": 0.07, "dopants": {"Be": {"effective_coordination_number": 3.61, "oxygen_bond_angstrom": 1.608, "share_of_its_oxygens_on_Si": 0.47, "share_of_its_oxygens_on_Hf": 0.63}, "Y": {"effective_coordination_number": 3.75, "oxygen_bond_angstrom": 2.181, "share_of_its_oxygens_on_Si": 0.62, "share_of_its_oxygens_on_Hf": 0.5}}, "Si_O_Si_bridges": 40, "oxygens_on_one_Si": 16, "O_O_bonds": 0}, "structure_from_the_learned_potentials": {"cell_angstrom": [10.5, 10.5, 28.0], "elements": "O Si Si O O O Si O O O O Si O Si Si O Si Si O O O Si Si O O O O O O O O O Si O O O Si Si O O O Si O O O O Si O Si O Si O O O O Si O O Si Si O O Si Si O O Si O Si O O O Hf O O Hf O O Hf O O O Hf Hf Hf O O Hf O O Hf O O Hf O O O Hf O O O O O O Hf Hf O O O O O O O O O O O Hf Hf O O O O O O Hf Hf O O Hf O O Hf Hf Hf O O O O Hf O Hf Hf Hf Be O O Be Be O Y Be O Be Y O O O O O Be", "tags": "11011110011110101111101110110111100101000000001100000110011111001001000012212211222112212211122211111112211121121222122111212212221122222111122111111111111111111", "positions_angstrom": [[1.374, 2.383, 9.574], [1.461, 7.794, 9.324], [0.545, 3.571, 8.903], [5.728, 1.518, 14.743], [10.482, 4.526, 10.11], [8.687, 4.025, 12.263], [4.886, 2.269, 11.783], [4.433, 6.752, 5.316], [5.133, 9.379, 5.812], [9.054, 9.038, 10.581], [4.843, 5.495, 9.562], [9.959, 6.04, 10.326], [0.165, 9.364, 12.695], [8.955, 9.348, 6.953], [7.305, 9.189, 13.764], [5.259, 4.156, 5.372], [2.967, 6.189, 15.784], [9.593, 8.365, 11.962], [3.73, 5.142, 16.85], [5.057, 1.558, 10.326], [2.799, 5.388, 14.357], [8.358, 6.497, 8.206], [4.678, 9.013, 11.878], [3.97, 3.556, 11.713], [0.552, 2.775, 12.02], [4.256, 7.725, 7.754], [8.455, 6.296, 9.829], [1.546, 6.305, 16.626], [6.817, 6.023, 8.13], [6.436, 2.618, 12.295], [10.124, 6.819, 11.743], [8.262, 8.16, 12.936], [5.745, 0.288, 9.579], [9.848, 2.943, 7.929], [9.446, 10.3, 8.167], [5.106, 9.527, 10.392], [4.066, 5.213, 5.75], [0.764, 1.658, 10.894], [5.896, 3.523, 7.782], [5.955, 1.586, 5.857], [10.474, 4.151, 5.639], [6.244, 3.152, 6.236], [1.408, 8.662, 7.99], [2.59, 8.597, 5.749], [10.284, 9.016, 6.027], [8.441, 7.936, 7.527], [7.108, 4.076, 11.832], [9.831, 1.017, 10.484], [6.064, 0.06, 6.47], [7.864, 3.404, 6.05], [1.165, 8.214, 6.457], [2.559, 4.74, 5.303], [1.379, 4.453, 7.806], [7.363, 0.339, 9.744], [1.807, 0.606, 11.479], [1.242, 4.994, 6.254], [0.971, 6.608, 6.286], [2.64, 6.677, 9.488], [9.979, 3.38, 13.06], [8.93, 10.42, 9.72], [5.923, 9.729, 12.923], [6.888, 4.138, 10.192], [9.262, 3.897, 6.714], [3.867, 6.323, 8.543], [1.414, 8.658, 10.6], [5.434, 0.229, 7.97], [4.122, 8.143, 6.155], [0.169, 6.864, 9.138], [6.134, 4.733, 8.844], [9.126, 5.378, 7.356], [7.634, 10.082, 6.313], [3.843, 5.244, 7.349], [10.409, 0.07, 14.48], [5.619, 7.657, 20.881], [5.618, 10.38, 20.687], [0.823, 2.33, 17.274], [9.118, 7.657, 20.879], [7.37, 5.171, 22.642], [10.341, 7.879, 17.061], [7.423, 1.294, 19.156], [9.121, 10.38, 20.688], [0.368, 2.73, 22.692], [9.118, 3.878, 22.269], [9.024, 5.139, 18.506], [7.581, 2.124, 14.862], [3.867, 5.171, 22.642], [9.116, 2.406, 20.879], [3.43, 1.331, 15.367], [3.868, 7.979, 22.694], [7.368, 2.729, 22.697], [8.961, 0.49, 18.126], [0.405, 1.065, 18.884], [9.803, 3.462, 17.847], [9.12, 9.127, 22.271], [0.369, 7.979, 22.694], [0.369, 10.422, 22.645], [1.225, 8.662, 18.203], [2.135, 5.52, 18.512], [7.462, 4.03, 15.122], [3.849, 6.306, 19.098], [7.397, 6.25, 19.086], [0.272, 4.407, 13.988], [4.034, 8.996, 18.357], [0.367, 5.172, 22.642], [2.119, 3.877, 22.269], [5.161, 8.692, 16.488], [2.093, 3.156, 15.647], [8.2, 10.462, 14.18], [7.368, 10.42, 22.644], [2.313, 0.766, 16.931], [4.355, 2.54, 16.728], [9.12, 5.131, 20.685], [6.439, 3.828, 18.095], [2.119, 10.38, 20.687], [5.619, 5.131, 20.686], [5.619, 2.406, 20.882], [6.01, 6.76, 16.845], [5.619, 3.878, 22.269], [7.368, 6.542, 21.169], [3.216, 9.477, 12.437], [9.465, 2.075, 13.907], [5.958, 10.234, 17.642], [2.119, 2.406, 20.879], [10.129, 0.968, 16.333], [3.868, 2.73, 22.695], [3.868, 1.291, 21.17], [5.644, 5.567, 18.416], [7.369, 7.979, 22.696], [2.118, 5.131, 20.686], [2.119, 9.127, 22.27], [0.226, 6.178, 18.95], [4.148, 0.993, 19.06], [0.368, 6.541, 21.168], [5.619, 9.128, 22.271], [0.367, 1.291, 21.169], [2.118, 7.658, 20.878], [3.868, 10.421, 22.645], [2.226, 3.593, 18.162], [4.169, 1.255, 12.919], [2.399, 10.128, 18.6], [4.794, 7.461, 11.978], [7.368, 1.292, 21.171], [3.868, 6.542, 21.168], [5.946, 1.856, 17.846], [1.643, 4.271, 14.588], [8.944, 9.114, 17.773], [6.351, 5.222, 12.694], [5.201, 0.318, 13.91], [5.077, 10.105, 19.005], [10.496, 8.828, 15.381], [7.448, 6.112, 15.224], [2.751, 0.51, 12.752], [4.373, 10.075, 15.146], [1.657, 9.514, 11.763], [4.216, 5.529, 12.41], [1.847, 0.707, 14.124], [3.701, 7.572, 15.643], [7.67, 1.561, 16.745], [9.023, 6.243, 16.793], [6.704, 8.358, 15.008], [3.252, 3.62, 16.847]]}, "structure_after_r2SCAN": {"cell_angstrom": [10.5, 10.5, 28.0], "elements": "O Si Si O O O Si O O O O Si O Si Si O Si Si O O O Si Si O O O O O O O O O Si O O O Si Si O O O Si O O O O Si O Si O Si O O O O Si O O Si Si O O Si Si O O Si O Si O O O Hf O O Hf O O Hf O O O Hf Hf Hf O O Hf O O Hf O O Hf O O O Hf O O O O O O Hf Hf O O O O O O O O O O O Hf Hf O O O O O O Hf Hf O O Hf O O Hf Hf Hf O O O O Hf O Hf Hf Hf Be O O Be Be O Y Be O Be Y O O O O O Be", "tags": "11011110011110101111101110110111100101000000001100000110011111001001000012212211222112212211122211111112211121121222122111212212221122222111122111111111111111111", "positions_angstrom": [[1.391, 2.37, 9.529], [1.456, 7.762, 9.299], [0.545, 3.571, 8.903], [5.766, 1.461, 14.689], [10.494, 4.515, 10.109], [8.721, 4.008, 12.189], [4.928, 2.243, 11.754], [4.433, 6.752, 5.316], [5.133, 9.379, 5.812], [9.096, 9.014, 10.516], [4.844, 5.497, 9.566], [9.965, 6.023, 10.303], [0.201, 9.344, 12.614], [8.955, 9.348, 6.953], [7.344, 9.159, 13.661], [5.259, 4.156, 5.372], [2.994, 6.14, 15.621], [9.632, 8.342, 11.896], [3.754, 5.084, 16.672], [5.09, 1.548, 10.298], [2.807, 5.337, 14.197], [8.358, 6.497, 8.206], [4.72, 8.99, 11.827], [4.018, 3.529, 11.688], [0.627, 2.773, 11.969], [4.256, 7.725, 7.754], [8.458, 6.286, 9.828], [1.576, 6.255, 16.457], [6.817, 6.023, 8.13], [6.482, 2.585, 12.267], [10.17, 6.795, 11.71], [8.287, 8.123, 12.835], [5.766, 0.273, 9.565], [9.848, 2.943, 7.929], [9.446, 10.3, 8.167], [5.114, 9.502, 10.335], [4.066, 5.213, 5.75], [0.802, 1.639, 10.852], [5.896, 3.523, 7.782], [5.955, 1.586, 5.857], [10.474, 4.151, 5.639], [6.244, 3.152, 6.236], [1.408, 8.662, 7.99], [2.59, 8.597, 5.749], [10.284, 9.016, 6.027], [8.441, 7.936, 7.527], [7.134, 4.052, 11.803], [9.847, 1.017, 10.484], [6.064, 0.06, 6.47], [7.864, 3.404, 6.05], [1.165, 8.214, 6.457], [2.559, 4.74, 5.303], [1.379, 4.453, 7.806], [7.379, 0.326, 9.75], [1.85, 0.571, 11.396], [1.242, 4.994, 6.254], [0.971, 6.608, 6.286], [2.624, 6.635, 9.471], [10.013, 3.355, 12.983], [8.946, 10.421, 9.714], [5.967, 9.725, 12.837], [6.896, 4.121, 10.171], [9.262, 3.897, 6.714], [3.867, 6.323, 8.543], [1.439, 8.594, 10.59], [5.434, 0.229, 7.97], [4.122, 8.143, 6.155], [0.159, 6.843, 9.101], [6.134, 4.733, 8.844], [9.126, 5.378, 7.356], [7.634, 10.082, 6.313], [3.843, 5.244, 7.349], [10.453, 0.033, 14.386], [5.674, 7.576, 20.712], [5.672, 10.3, 20.518], [0.872, 2.278, 17.159], [9.173, 7.576, 20.71], [7.425, 5.09, 22.473], [10.382, 7.808, 16.909], [7.464, 1.235, 18.994], [9.176, 10.299, 20.519], [0.423, 2.649, 22.523], [9.173, 3.797, 22.1], [9.079, 5.087, 18.338], [7.621, 2.071, 14.729], [3.922, 5.09, 22.473], [9.171, 2.325, 20.71], [3.466, 1.284, 15.256], [3.922, 7.898, 22.525], [7.423, 2.648, 22.528], [9.003, 0.424, 17.982], [0.453, 1.003, 18.744], [9.846, 3.401, 17.691], [9.175, 9.046, 22.102], [0.424, 7.898, 22.524], [0.424, 10.341, 22.475], [1.285, 8.581, 18.039], [2.185, 5.464, 18.346], [7.524, 3.97, 15.011], [3.903, 6.227, 18.93], [7.448, 6.173, 18.914], [0.267, 4.392, 13.929], [4.085, 8.912, 18.207], [0.422, 5.091, 22.473], [2.174, 3.796, 22.1], [5.211, 8.617, 16.361], [2.127, 3.112, 15.507], [8.252, 10.421, 14.067], [7.423, 10.339, 22.475], [2.344, 0.698, 16.798], [4.369, 2.494, 16.61], [9.175, 5.05, 20.516], [6.466, 3.742, 17.945], [2.174, 10.299, 20.518], [5.674, 5.05, 20.517], [5.674, 2.325, 20.712], [6.049, 6.673, 16.68], [5.674, 3.797, 22.1], [7.423, 6.461, 20.999], [3.252, 9.44, 12.374], [9.502, 2.029, 13.78], [6.027, 10.145, 17.497], [2.174, 2.325, 20.71], [10.178, 0.926, 16.208], [3.923, 2.649, 22.526], [3.923, 1.21, 21.001], [5.698, 5.484, 18.258], [7.424, 7.898, 22.527], [2.172, 5.05, 20.517], [2.174, 9.046, 22.101], [0.275, 6.124, 18.782], [4.209, 0.906, 18.893], [0.422, 6.46, 20.999], [5.674, 9.047, 22.102], [0.422, 1.21, 21.0], [2.173, 7.577, 20.708], [3.923, 10.34, 22.476], [2.277, 3.541, 18.014], [4.207, 1.219, 12.865], [2.451, 10.042, 18.446], [4.898, 7.448, 11.944], [7.422, 1.211, 21.001], [3.923, 6.461, 20.999], [5.986, 1.77, 17.677], [1.66, 4.234, 14.476], [9.005, 9.051, 17.627], [6.37, 5.191, 12.664], [5.242, 0.27, 13.862], [5.128, 10.023, 18.84], [10.541, 8.774, 15.245], [7.477, 6.05, 15.061], [2.792, 0.478, 12.675], [4.406, 10.017, 15.047], [1.686, 9.484, 11.721], [4.227, 5.528, 12.296], [1.879, 0.673, 14.013], [3.75, 7.51, 15.473], [7.724, 1.492, 16.599], [9.066, 6.181, 16.624], [6.752, 8.323, 14.895], [3.268, 3.571, 16.689]]}, "run_times": ["melt and quench of 2 cells with the learned potential PET-MAD, 64 runs (161 atoms): 2,073 to 7,025 s each on 4 vCPUs (AMD EPYC, Intel Xeon).", "r²SCAN relaxation, 128 runs (161 atoms): 112 to 794 s each on 16 vCPUs (AMD EPYC, Intel Xeon).", "HSE06 single point, 4 runs (161 atoms): 350 to 705 s each on 16 vCPUs (AMD EPYC, Intel Xeon)."]}